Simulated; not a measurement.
{"series": "Responses to fields and strains: GaN with n Mg on cation sites and n Hf on cation sites, in a cell of 48 formula units, stress-free", "what_changes": "the number n", "about": "These values are gathered from the members' own records, and the series may have further members that aren't given here. A pair of members is compared in the methods that have both. The methods disagree on it if two put it in opposite orders, each by more than any stated margin, and it's otherwise too close to tell if one is within that margin. Signs are counted likewise. A percentage is null where the mean size is within the margin. Agreement between methods doesn't show that they're right.", "quantities": [{"quantity": "the wurtzite phase's static permittivity along c", "methods_and_checks": ["DFT, for one domain at 0 K, from structures that the learned potential PET-MAD proposed. Each functional has its own relaxations. Against measurements, the static permittivity of stress-free cells in r²SCAN+rVV10 had errors of +0 to +1% (2 values) in GaN."], "members": [{"member": "n = 0 (Ga48N48)", "r²SCAN+rVV10": 10.54, "r²SCAN": 10.63, "PBEsol": 11.19, "LDA": 10.7, "HSE06": 10.28}, {"member": "n = 2 (Ga44Mg2Hf2N48)", "r²SCAN+rVV10": 10.9, "r²SCAN": 10.99, "PBEsol": 11.58, "LDA": 11.11, "HSE06": 10.67}, {"member": "n = 4 (Ga40Mg4Hf4N48)", "r²SCAN+rVV10": 11.88, "r²SCAN": 11.95, "PBEsol": 12.68, "LDA": 12.22, "HSE06": 11.72}, {"member": "n = 6 (Ga36Mg6Hf6N48)", "r²SCAN+rVV10": 12.23, "r²SCAN": 12.26, "PBEsol": 13.02, "LDA": 12.62, "HSE06": 12.07}, {"member": "n = 8 (Ga32Mg8Hf8N48)", "r²SCAN+rVV10": 12.33, "r²SCAN": 12.34, "PBEsol": 13.09, "LDA": 12.75, "HSE06": 12.19}, {"member": "n = 12 (Ga24Mg12Hf12N48)", "r²SCAN+rVV10": 13.76, "r²SCAN": 13.45, "PBEsol": 14.45, "LDA": 14.44, "HSE06": 13.68}], "agreement": {"margin": 0.05, "all methods": {"on_each_member's_sign": {"agree": 6, "disagree": 0}, "on_each_pair's_order": {"agree": 15, "disagree": 0}}, "r²SCAN against r²SCAN+rVV10": {"on_each_member's_sign": {"agree": 6, "disagree": 0}, "on_each_pair's_order": {"agree": 15, "disagree": 0}, "mean_difference": -0.00333, "mean_absolute_difference_as_percent_of_the_mean_size": 0.8, "mean_absolute_difference_in_changes_between_members_as_percent_of_their_mean_size": 11.0}, "PBEsol against r²SCAN+rVV10": {"on_each_member's_sign": {"agree": 6, "disagree": 0}, "on_each_pair's_order": {"agree": 15, "disagree": 0}, "mean_difference": 0.728, "mean_absolute_difference_as_percent_of_the_mean_size": 6.1, "mean_absolute_difference_in_changes_between_members_as_percent_of_their_mean_size": 5.5}, "LDA against r²SCAN+rVV10": {"on_each_member's_sign": {"agree": 6, "disagree": 0}, "on_each_pair's_order": {"agree": 15, "disagree": 0}, "mean_difference": 0.367, "mean_absolute_difference_as_percent_of_the_mean_size": 3.1, "mean_absolute_difference_in_changes_between_members_as_percent_of_their_mean_size": 15.8}, "HSE06 against r²SCAN+rVV10": {"on_each_member's_sign": {"agree": 6, "disagree": 0}, "on_each_pair's_order": {"agree": 15, "disagree": 0}, "mean_difference": -0.172, "mean_absolute_difference_as_percent_of_the_mean_size": 1.4, "mean_absolute_difference_in_changes_between_members_as_percent_of_their_mean_size": 5.6}}}, {"quantity": "the wurtzite phase's e33, in C/m²", "methods_and_checks": ["DFT, for one domain at 0 K, from structures that the learned potential PET-MAD proposed. Each functional has its own relaxations. This quantity wasn't checked against measurements in GaN."], "members": [{"member": "n = 0 (Ga48N48)", "r²SCAN+rVV10": 0.79, "r²SCAN": 0.73, "PBEsol": 0.75, "LDA": 0.81, "HSE06": 0.77}, {"member": "n = 2 (Ga44Mg2Hf2N48)", "r²SCAN+rVV10": 0.94, "r²SCAN": 0.87, "PBEsol": 0.9, "LDA": 0.96, "HSE06": 0.92}, {"member": "n = 4 (Ga40Mg4Hf4N48)", "r²SCAN+rVV10": 1.25, "r²SCAN": 1.17, "PBEsol": 1.23, "LDA": 1.3, "HSE06": 1.23}, {"member": "n = 6 (Ga36Mg6Hf6N48)", "r²SCAN+rVV10": 1.53, "r²SCAN": 1.42, "PBEsol": 1.48, "LDA": 1.6, "HSE06": 1.5}, {"member": "n = 8 (Ga32Mg8Hf8N48)", "r²SCAN+rVV10": 1.66, "r²SCAN": 1.55, "PBEsol": 1.6, "LDA": 1.72, "HSE06": 1.63}, {"member": "n = 12 (Ga24Mg12Hf12N48)", "r²SCAN+rVV10": 2.53, "r²SCAN": 2.31, "PBEsol": 2.47, "LDA": 2.68, "HSE06": 2.51}], "agreement": {"margin": 0.015, "all methods": {"on_each_member's_sign": {"agree": 6, "disagree": 0}, "on_each_pair's_order": {"agree": 15, "disagree": 0}}, "r²SCAN against r²SCAN+rVV10": {"on_each_member's_sign": {"agree": 6, "disagree": 0}, "on_each_pair's_order": {"agree": 15, "disagree": 0}, "mean_difference": -0.108, "mean_absolute_difference_as_percent_of_the_mean_size": 7.5, "mean_absolute_difference_in_changes_between_members_as_percent_of_their_mean_size": 8.5}, "PBEsol against r²SCAN+rVV10": {"on_each_member's_sign": {"agree": 6, "disagree": 0}, "on_each_pair's_order": {"agree": 15, "disagree": 0}, "mean_difference": -0.045, "mean_absolute_difference_as_percent_of_the_mean_size": 3.1, "mean_absolute_difference_in_changes_between_members_as_percent_of_their_mean_size": 2.4}, "LDA against r²SCAN+rVV10": {"on_each_member's_sign": {"agree": 6, "disagree": 0}, "on_each_pair's_order": {"agree": 15, "disagree": 0}, "mean_difference": 0.0617, "mean_absolute_difference_as_percent_of_the_mean_size": 4.3, "mean_absolute_difference_in_changes_between_members_as_percent_of_their_mean_size": 7.3}, "HSE06 against r²SCAN+rVV10": {"on_each_member's_sign": {"agree": 6, "disagree": 0}, "on_each_pair's_order": {"agree": 15, "disagree": 0}, "mean_difference": -0.0233, "mean_absolute_difference_as_percent_of_the_mean_size": 1.6, "mean_absolute_difference_in_changes_between_members_as_percent_of_their_mean_size": 0.7}}}, {"quantity": "the wurtzite phase's d33 with its plane clamped, in pm/V", "methods_and_checks": ["DFT, for one domain at 0 K, from structures that the learned potential PET-MAD proposed. Each functional has its own relaxations. This quantity wasn't checked against measurements in GaN."], "members": [{"member": "n = 0 (Ga48N48)", "r²SCAN+rVV10": 1.96, "r²SCAN": 1.82, "PBEsol": 1.96, "LDA": 1.98, "HSE06": 1.92}, {"member": "n = 2 (Ga44Mg2Hf2N48)", "r²SCAN+rVV10": 2.57, "r²SCAN": 2.41, "PBEsol": 2.61, "LDA": 2.62, "HSE06": 2.54}, {"member": "n = 4 (Ga40Mg4Hf4N48)", "r²SCAN+rVV10": 3.85, "r²SCAN": 3.66, "PBEsol": 4.03, "LDA": 3.99, "HSE06": 3.82}, {"member": "n = 6 (Ga36Mg6Hf6N48)", "r²SCAN+rVV10": 5.57, "r²SCAN": 5.17, "PBEsol": 5.71, "LDA": 5.83, "HSE06": 5.49}, {"member": "n = 8 (Ga32Mg8Hf8N48)", "r²SCAN+rVV10": 6.58, "r²SCAN": 6.1, "PBEsol": 6.71, "LDA": 6.86, "HSE06": 6.52}, {"member": "n = 12 (Ga24Mg12Hf12N48)", "r²SCAN+rVV10": 14.38, "r²SCAN": 12.84, "PBEsol": 15.17, "LDA": 15.89, "HSE06": 14.48}], "agreement": {"margin": 0.05, "all methods": {"on_each_member's_sign": {"agree": 6, "disagree": 0}, "on_each_pair's_order": {"agree": 15, "disagree": 0}}, "r²SCAN against r²SCAN+rVV10": {"on_each_member's_sign": {"agree": 6, "disagree": 0}, "on_each_pair's_order": {"agree": 15, "disagree": 0}, "mean_difference": -0.485, "mean_absolute_difference_as_percent_of_the_mean_size": 8.3, "mean_absolute_difference_in_changes_between_members_as_percent_of_their_mean_size": 10.8}, "PBEsol against r²SCAN+rVV10": {"on_each_member's_sign": {"agree": 6, "disagree": 0}, "on_each_pair's_order": {"agree": 15, "disagree": 0}, "mean_difference": 0.213, "mean_absolute_difference_as_percent_of_the_mean_size": 3.7, "mean_absolute_difference_in_changes_between_members_as_percent_of_their_mean_size": 5.8}, "LDA against r²SCAN+rVV10": {"on_each_member's_sign": {"agree": 6, "disagree": 0}, "on_each_pair's_order": {"agree": 15, "disagree": 0}, "mean_difference": 0.377, "mean_absolute_difference_as_percent_of_the_mean_size": 6.5, "mean_absolute_difference_in_changes_between_members_as_percent_of_their_mean_size": 10.9}, "HSE06 against r²SCAN+rVV10": {"on_each_member's_sign": {"agree": 6, "disagree": 0}, "on_each_pair's_order": {"agree": 15, "disagree": 0}, "mean_difference": -0.0233, "mean_absolute_difference_as_percent_of_the_mean_size": 1.0, "mean_absolute_difference_in_changes_between_members_as_percent_of_their_mean_size": 1.3}}}, {"quantity": "the wurtzite phase's thickness coupling kt², in %", "methods_and_checks": ["DFT, for one domain at 0 K, from structures that the learned potential PET-MAD proposed. Each functional has its own relaxations. This quantity wasn't checked against measurements in GaN."], "members": [{"member": "n = 0 (Ga48N48)", "r²SCAN+rVV10": 1.6, "r²SCAN": 1.4, "PBEsol": 1.5, "LDA": 1.7, "HSE06": 1.6}, {"member": "n = 2 (Ga44Mg2Hf2N48)", "r²SCAN+rVV10": 2.4, "r²SCAN": 2.1, "PBEsol": 2.2, "LDA": 2.5, "HSE06": 2.4}, {"member": "n = 4 (Ga40Mg4Hf4N48)", "r²SCAN+rVV10": 4.4, "r²SCAN": 3.9, "PBEsol": 4.2, "LDA": 4.6, "HSE06": 4.3}, {"member": "n = 6 (Ga36Mg6Hf6N48)", "r²SCAN+rVV10": 7.3, "r²SCAN": 6.3, "PBEsol": 6.8, "LDA": 7.7, "HSE06": 7.1}, {"member": "n = 8 (Ga32Mg8Hf8N48)", "r²SCAN+rVV10": 9.1, "r²SCAN": 7.9, "PBEsol": 8.5, "LDA": 9.5, "HSE06": 9.0}, {"member": "n = 12 (Ga24Mg12Hf12N48)", "r²SCAN+rVV10": 23.0, "r²SCAN": 20.0, "PBEsol": 22.7, "LDA": 25.0, "HSE06": 23.1}], "agreement": {"margin": 0.15, "all methods": {"on_each_member's_sign": {"agree": 6, "disagree": 0}, "on_each_pair's_order": {"agree": 15, "disagree": 0}}, "r²SCAN against r²SCAN+rVV10": {"on_each_member's_sign": {"agree": 6, "disagree": 0}, "on_each_pair's_order": {"agree": 15, "disagree": 0}, "mean_difference": -1.03, "mean_absolute_difference_as_percent_of_the_mean_size": 13.0, "mean_absolute_difference_in_changes_between_members_as_percent_of_their_mean_size": 13.2}, "PBEsol against r²SCAN+rVV10": {"on_each_member's_sign": {"agree": 6, "disagree": 0}, "on_each_pair's_order": {"agree": 15, "disagree": 0}, "mean_difference": -0.317, "mean_absolute_difference_as_percent_of_the_mean_size": 4.0, "mean_absolute_difference_in_changes_between_members_as_percent_of_their_mean_size": 2.7}, "LDA against r²SCAN+rVV10": {"on_each_member's_sign": {"agree": 6, "disagree": 0}, "on_each_pair's_order": {"agree": 15, "disagree": 0}, "mean_difference": 0.533, "mean_absolute_difference_as_percent_of_the_mean_size": 6.7, "mean_absolute_difference_in_changes_between_members_as_percent_of_their_mean_size": 8.2}, "HSE06 against r²SCAN+rVV10": {"on_each_member's_sign": {"agree": 6, "disagree": 0}, "on_each_pair's_order": {"agree": 15, "disagree": 0}, "mean_difference": -0.05, "mean_absolute_difference_as_percent_of_the_mean_size": 1.0, "mean_absolute_difference_in_changes_between_members_as_percent_of_their_mean_size": 1.5}}}, {"quantity": "the wurtzite phase's C33, in GPa", "methods_and_checks": ["DFT, for one domain at 0 K, from structures that the learned potential PET-MAD proposed. Each functional has its own relaxations. Against measurements, the stiffness of stress-free cells in r²SCAN+rVV10 had errors of −2 to +5% (5 values) in GaN."], "members": [{"member": "n = 0 (Ga48N48)", "r²SCAN+rVV10": 404.0, "r²SCAN": 399.0, "PBEsol": 382.0, "LDA": 409.0, "HSE06": 401.0}, {"member": "n = 2 (Ga44Mg2Hf2N48)", "r²SCAN+rVV10": 365.0, "r²SCAN": 361.0, "PBEsol": 344.0, "LDA": 368.0, "HSE06": 363.0}, {"member": "n = 4 (Ga40Mg4Hf4N48)", "r²SCAN+rVV10": 323.0, "r²SCAN": 320.0, "PBEsol": 304.0, "LDA": 325.0, "HSE06": 321.0}, {"member": "n = 6 (Ga36Mg6Hf6N48)", "r²SCAN+rVV10": 275.0, "r²SCAN": 275.0, "PBEsol": 260.0, "LDA": 274.0, "HSE06": 273.0}, {"member": "n = 8 (Ga32Mg8Hf8N48)", "r²SCAN+rVV10": 253.0, "r²SCAN": 253.0, "PBEsol": 239.0, "LDA": 251.0, "HSE06": 251.0}, {"member": "n = 12 (Ga24Mg12Hf12N48)", "r²SCAN+rVV10": 176.0, "r²SCAN": 180.0, "PBEsol": 163.0, "LDA": 169.0, "HSE06": 174.0}], "agreement": {"margin": 1.5, "all methods": {"on_each_member's_sign": {"agree": 6, "disagree": 0}, "on_each_pair's_order": {"agree": 15, "disagree": 0}}, "r²SCAN against r²SCAN+rVV10": {"on_each_member's_sign": {"agree": 6, "disagree": 0}, "on_each_pair's_order": {"agree": 15, "disagree": 0}, "mean_difference": -1.33, "mean_absolute_difference_as_percent_of_the_mean_size": 0.9, "mean_absolute_difference_in_changes_between_members_as_percent_of_their_mean_size": 3.9}, "PBEsol against r²SCAN+rVV10": {"on_each_member's_sign": {"agree": 6, "disagree": 0}, "on_each_pair's_order": {"agree": 15, "disagree": 0}, "mean_difference": -17.3, "mean_absolute_difference_as_percent_of_the_mean_size": 5.8, "mean_absolute_difference_in_changes_between_members_as_percent_of_their_mean_size": 4.6}, "LDA against r²SCAN+rVV10": {"on_each_member's_sign": {"agree": 6, "disagree": 0}, "on_each_pair's_order": {"agree": 15, "disagree": 0}, "mean_difference": 0.0, "mean_absolute_difference_as_percent_of_the_mean_size": 1.1, "mean_absolute_difference_in_changes_between_members_as_percent_of_their_mean_size": 5.1}, "HSE06 against r²SCAN+rVV10": {"on_each_member's_sign": {"agree": 6, "disagree": 0}, "on_each_pair's_order": {"agree": 15, "disagree": 0}, "mean_difference": -2.17, "mean_absolute_difference_as_percent_of_the_mean_size": 0.7, "mean_absolute_difference_in_changes_between_members_as_percent_of_their_mean_size": 0.3}}}]}